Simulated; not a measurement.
{"formula": "Rh3Zn2Sn", "space_group": "P-3m1", "property": "phonon-limited electrical resistivity", "method": {"name": "Harmonic phonons and their coupling to the electrons by linear response in r²SCAN, without spin–orbit coupling, and then the Boltzmann equation, whose result our own script scales to the converged plasma energy", "program": "dft", "known_error": "In our tests it gave 0.35 to 1.6 times the measured resistivities of 37 compounds, and typically 0.85 times."}, "notes": ["The mesh of phonons stands for a supercell 13 Å wide. The electrons' smearing of 0.4 eV, with which the phonons were calculated, can hide a weak charge-density wave. For the sums over the Fermi surface, the phonons and their coupling were interpolated onto a much denser mesh.", "The resistivity that is given without an axis is the inverse of the conductivity's mean over directions, the mean free path is a mean too, and the plasma energy a root mean square.", "The wire is a square one along the best of three directions at right angles, whose walls scatter every electron diffusely. Wires in other directions may differ: in our two tests on cubic metals, they gave up to 7% more in NiAl, and about twice as much in ReO₃.", "In our tests on 20 superconductors, λ in r²SCAN was typically 1.5 times the value inferred from experiment."], "caution": "Some of these results are doubtful; see the notes after them.", "structure": {"cell": {"a": 4.328, "c": 5.324}, "sites": [["Rh", "1a", 0, 0, 0], ["Rh", "2d", "1/3", "2/3", 0.3332], ["Zn", "2d", "1/3", "2/3", 0.8494], ["Sn", "1b", 0, 0, 0.5]], "relaxed_in": "r²SCAN", "starting_structure": "a guess, made by putting other elements into another crystal's structure, and relaxing or resizing it with learned potentials"}, "values": {"resistivity_300K_microohm_cm": 4.7, "resistivity_by_axis_300K_microohm_cm": {"a": 4.2, "c": 6.0}, "resistivity_rise_300K_percent_per_K": 0.36, "resistivity_77K_microohm_cm": 0.76, "resistivity_of_8nm_wire_along_best_of_three_axes_300K_microohm_cm": 22, "current_weighted_mean_free_path_300K_nm": 47, "drude_lifetime_300K_fs": 50, "electronic_thermal_conductivity_by_wiedemann_franz_300K_W_per_m_K": 160, "plasma_energy_eV": 4.6, "plasma_energy_by_axis_eV": {"a": 4.9, "c": 4.0}, "root_mean_square_fermi_speed_1e6_m_per_s": 0.67, "states_of_both_spins_at_fermi_level_per_eV_per_atom": 0.26, "electron_phonon_coupling_lambda": 0.07, "transport_electron_phonon_coupling": 0.09, "phonon_energy_below_which_half_of_the_transport_coupling_lies_meV": 16, "phonon_energy_below_which_half_of_the_resistivity_at_77K_lies_meV": 14}, "ground_state": {"method": "r²SCAN", "program": "dft", "energy_above_hull_meV_per_atom": 0, "magnetic_order": "none"}, "notes_on_the_results": {"notes": ["The density of states is averaged over much less than 0.1 eV, and a mean over that range differs from it.", "In μΩ cm, the resistivity is 1207 times the transport coupling, λ_tr, over the square of the plasma energy in eV, times 0.96 for how fully 300 K excites the phonons, and times 0.95 for the rest: the current favours the states that scatter least, and the bands change within kT of the Fermi level. The rise with temperature and the value at 77 K are by Ziman's formula, which at 77 K lay 10 to 80% above the full Boltzmann equation in our tests.", "The mean free path isn't scaled to the converged plasma energy, and its convergence with the mesh for the Fermi surface wasn't checked. With an eighth of the points on the mesh for the Fermi surface, the resistivity comes out within 1%, and the wire's differs by under 1%. The density of states on the mesh for the Fermi surface is 3% below the converged one, so λ is probably about as much too low. The figure that is given for the states at the Fermi level is the converged one, and not the mesh's. The phonons' own mesh wasn't refined. At q = (0.5, 0, 0) and q = (0.5, 0, 0.5) in the reciprocal axes of the cell that is given, where a distortion would double the primitive cell, the phonons are merely interpolated, so an instability there could be missed."]}, "run_times": {"this_property": ["r²SCAN single point, 2 runs (6 atoms): 6 s (135 k-points) and 17 s (1,152 k-points) on 4 vCPUs (Intel Xeon).", "r²SCAN relaxation (6 atoms, 525 k-points, 4 steps): 14 s on 4 vCPUs (Intel Xeon).", "r²SCAN DFPT electron–phonon coupling with its ground state, Boltzmann resistivity and Eliashberg equations (6 atoms, 486 k-points, 18-point q-mesh, 9,216-point fine k- and q-mesh): 23 min on 60 vCPUs (Intel Xeon).", "Together these used 23 vCPU-hours."]}}